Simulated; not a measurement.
{"formula": "MgNi6As4", "space_group": "P-6m2", "property": "orbital make-up of the electronic states", "method": {"name": "r²SCAN, with Löwdin's projections of the states", "program": "our DFT code", "known_error": "In our tests on 61 crystals, our DFT code and VASP agreed within 0.05 eV on a centre and 1 point on a share nine times in ten, but another choice of orbitals often changes a share by 10 to 60% of itself, and typically moves a centre by 0.1 eV, or by 0.3 for an early metal's d and 0.7 for a metal's p."}, "notes": ["Our DFT code projects the states on free atoms' orbitals, made orthogonal by Löwdin's method, and our own script averages over energy, so counts and shares are approximate.", "A shell's centre is the mean energy of the middle 80% of its filled states, over all its element's atoms, and its marks are the means around their 10% and 90% points. Its count includes its share of the bonds, so a formally empty shell has one too.", "Energies are from the Fermi level, and states are counted down to −12 eV, or −17 for As 4s and As 4p. A shell may have gaps between its marks, so its centre is a mean and needn't be a level. Weight in a distant band can pull a mark far out, and the centre too.", "Densities of states are of both spins, and are converged to about 5%, except beside narrow peaks and in dips. Those at the Fermi level are averaged over about 0.1 eV, so beside a steep edge they take in its tail.", "The rest of the states lies in shells that aren't named, such as most elements' outer s, or in no orbital, as between the atoms. Most metals' empty p shells aren't projected on, so their neighbours' counts and shares take in part of that weight."], "values": {"filled_shells": {"Ni 3d": {"electrons_per_atom": 8.9, "centre_eV": -2.3, "lower_mark_eV": -4.2, "upper_mark_eV": -1.0}, "As 4s": {"electrons_per_atom": 1.7, "centre_eV": -12.42, "lower_mark_eV": -13.8, "upper_mark_eV": -7.1}, "As 4p": {"electrons_per_atom": 3.9, "centre_eV": -4.95, "lower_mark_eV": -7.2, "upper_mark_eV": -1.6}}, "states_at_the_fermi_level_per_eV_per_atom": 0.51, "mean_states_per_eV_per_atom_in_ranges_from_the_fermi_level": {"−1.5 to 0 eV": 0.73, "−0.3 to 0 eV": 0.7, "0 to 0.3 eV": 0.4, "0 to 1.5 eV": 0.45}, "shares_at_the_fermi_level_percent": {"Ni 3d": 64, "As 4p": 26, "As 4s": 4, "the rest": 6}, "states_at_the_fermi_level_per_eV_per_atom_of_its_element": {"Ni 3d": 0.6, "As 4s": 0.055, "As 4p": 0.36}}, "structure": {"cell": {"a": 6.892, "c": 3.563}, "sites": [["Mg", "1a", 0, 0, 0], ["Ni", "3j", 0.5382, 0.4618, 0], ["Ni", "3k", 0.1998, 0.8002, 0.5], ["As", "1c", "1/3", "2/3", 0], ["As", "3k", 0.8179, 0.1821, 0.5]], "relaxed_in": "r²SCAN", "starting_structure": "a calculated one from the Alexandria database"}, "ground_state": {"method": "r²SCAN", "program": "our DFT code", "energy_above_hull_meV_per_atom": 41, "magnetic_order": "none"}, "notes_on_the_results": {"notes": ["Within 1.5 eV of the Fermi level the density of states, per eV and atom and averaged over about 0.1 eV, is highest (1.17) at the lower end of that range. Within 1.5 eV of the Fermi level it is lowest (0.32) at +1.35 eV."]}, "run_times": {"this_property": ["Our DFT code, r²SCAN single point with density of states (11 atoms, 360 k-points, 2,178-point k-mesh for the density of states): 30 s on 16 vCPUs (AMD EPYC)."]}}